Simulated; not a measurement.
{"formula": "Ag3TaTe2Se2", "space_group": "Cmm2", "property": "surface energy and band edges", "of": {"face": "(1 0 0)", "termination": "Te, with half a plane of Ag at 0.09 Å and AgTaSe2 at 2.23 Å beneath it as cut"}, "method": {"name": "r²SCAN+rVV10 on a slab, with HSE06 for the band edges that are marked so", "program": "dft", "known_error": "In our tests on ten faces, ionisation energies were on average 0.4 eV off in HSE06 and 0.8 in r²SCAN, and up to 1.1 and 1.7 too low (MgO), and seven faces' affinities 0.3 and 0.4 eV off on average, and up to 0.9 and 1.2; the surface energy is untested."}, "notes": ["The band edges are the crystal's own, and leave out the face's states in the gap.", "The cut isn't flat, but goes round some atoms.", "The slab is bare and stoichiometric. A learned potential (PET-OMat) chose its cut and starting positions, from which r²SCAN+rVV10 relaxed it, with its middle held. A reconstruction may have been missed.", "The values leave out spin–orbit coupling.", "The remaining notes are on the crystal's structure and ground state.", "r²SCAN+rVV10 puts Cu's and Ag's filled d levels too high, so such a compound's gap is typically 0.6 to 1.1 eV too narrow, and can close."], "caution": "Some of these results are doubtful; see the notes after them.", "values": {"surface_energy_J_per_m2": 0.36, "ionisation_energy_eV": 5.7, "electron_affinity_eV": 4.24, "ionisation_energy_hse06_eV": 5.97, "electron_affinity_hse06_eV": 4.0, "gap_at_face_eV": 1.32, "filled_surface_states_above_valence_top_eV": 0.14, "tensile_surface_stress_averaged_over_directions_N_per_m": 0.0, "outer_atoms_move_out_from_slab_middle_A": {"Te": -0.26}}, "structure": {"cell": {"a": 8.58, "b": 9.116, "c": 6.233}, "sites": [["Ag", "2a", 0, 0, 0], ["Ag", "4c", 0.25, 0.25, 0.4907], ["Ta", "2a", 0, 0, 0.4968], ["Te", "4d", 0.26, 0, 0.2484], ["Se", "4e", 0, 0.2191, 0.7258]], "relaxed_in": "r²SCAN+rVV10", "starting_structure": "a calculated one, made by putting other elements into a structure from the Materials Project or the Crystallography Open Database and relaxing it with the learned potential PET-OMat", "slab": {"atoms": 40, "thickness_A": 21.4, "surface_cell": {"a": 6.23, "b": 9.12, "gamma": 90.0}}}, "ground_state": {"method": "r²SCAN+rVV10", "program": "dft", "energy_above_hull_meV_per_atom": 73, "magnetic_order": "none"}, "notes_on_the_results": {"notes": ["Relaxing forms new Ag–Se bonds of 2.71 Å in place of severed ones.", "It moves Ag atoms by up to 3.1 Å, so the values are of a face that has rearranged, and may no longer end as it was cut.", "The cut breaks 3.5 Ag–Se (2.61 Å) and 3.5 Ag–Te (2.74 Å) bonds per nm², besides 3.5 Ag–Ta (3.13 Å) contacts, for the two new faces together."]}, "run_times": {"this_property": ["The learned potential PET-OMat, first guess at the structure, which DFT may not use (8 atoms): 11 s on 4 vCPUs (AMD EPYC).", "The learned potential PET-OMat, screening and relaxations of candidate slabs, 3 runs (at most 128 atoms): from 42 s (1 face) to 3.9 min (12 faces) on 16 vCPUs (AMD EPYC), summing to 6.1 min.", "r²SCAN+rVV10 single point, 12 runs: from 22 s (24 atoms, 12 k-points, cell with vacuum) to 1.8 min (32 atoms, 81 k-points, cell with vacuum) on 16 vCPUs (Intel Xeon), summing to 9.4 min.", "r²SCAN+rVV10 single point, 5 runs: from 17 s (8 atoms, 4×4×4 k-mesh) to 41 s (24 atoms, 4 k-points, cell with vacuum) on 4 vCPUs (Intel Xeon), summing to 2.4 min.", "r²SCAN+rVV10 relaxation in a fixed cell, 6 runs (cell with vacuum): from 29 s (48 atoms, 4 k-points, 5 steps) to 73 s (40 atoms, 6 k-points, 7 steps) on 16 vCPUs, summing to 4.8 min.", "r²SCAN+rVV10 single point with band energies, 3 runs (cell with vacuum): from 1.7 min (40 atoms, 12 k-points, bands at 17 k-points) to 5.0 min (48 atoms, 9 k-points, bands at 13 k-points) on 16 vCPUs (Intel Xeon), summing to 9.0 min.", "r²SCAN+rVV10 single point with band energies, 2 runs (8 atoms, bands at 1 k-point): 12 s (32 k-points) and 22 s (105 k-points) on 4 vCPUs (Intel Xeon).", "HSE06 single point with band energies (8 atoms, 105 k-points, bands at 6 k-points): 46 s on 16 vCPUs (Intel Xeon).", "HSE06 single point, 3 runs (4 k-points, cell with vacuum): from 68 s (24 atoms) to 2.2 min (48 atoms) on 16 vCPUs, summing to 5.2 min.", "Together these used 9.7 vCPU-hours.", "These runs were for 4 cuts of its faces together."]}}